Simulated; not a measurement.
{"formula": "MoNi3", "space_group": "Pmmn", "property": "surface energy and work function", "of": {"face": "(1 0 0)", "termination": "MoNi3, with MoNi3 at 2.10 Å beneath it as cut"}, "method": {"name": "r²SCAN on a slab", "program": "dft", "known_error": "In our r²SCAN tests, work functions were 0.2 eV too low on average and up to 0.7 (37 faces of 16 crystals), and five elements' mean surface energies within 21% of measurement; compounds' are untested."}, "notes": ["The slab has no spin, so any moment that Ni would take up at the face is left out.", "The surface stress is rough: in our test on one face of a metal, it went from 0.8 to 1.9 N/m with the mesh and the thickness.", "The cut breaks 27.3 Mo–Ni (2.53 to 2.57 Å) and 27.3 Ni–Ni (2.53 to 2.56 Å) bonds per nm², for the two new faces together.", "The slab is bare and stoichiometric. A learned potential (PET-OMat) chose its cut and starting positions, from which r²SCAN relaxed it. A reconstruction may have been missed, and no other thickness was tried."], "caution": "The crystal's structure or ground state is in some doubt; see the notes after the results.", "structure": {"origin_choice": 2, "cell": {"a": 4.199, "b": 4.973, "c": 4.422}, "sites": [["Mo", "2a", 0.25, 0.25, 0.1543], ["Ni", "2b", 0.25, 0.75, 0.1667], ["Ni", "4e", 0.25, -0.0014, 0.6596]], "relaxed_in": "r²SCAN", "starting_structure": "a measured one from the Crystallography Open Database", "slab": {"atoms": 24, "thickness_A": 12.6, "surface_cell": {"a": 4.42, "b": 4.97, "gamma": 90.0}}}, "values": {"surface_energy_J_per_m2": 2.5, "work_function_eV": 5.07, "tensile_surface_stress_averaged_over_directions_N_per_m": 2.6, "outer_atoms_move_out_from_slab_middle_A": {"Mo": -0.1, "Ni": -0.04}}, "ground_state": {"method": "r²SCAN", "program": "dft", "energy_above_hull_meV_per_atom": 0, "magnetic_order": "none"}, "notes_on_the_results": {"notes": ["The remaining notes are on the crystal's structure and ground state.", "Learned potentials relaxed some other structures of this formula and put them higher, and DFT didn't calculate them, so one may still be lower."]}, "run_times": {"this_property": ["The learned potential PET-OMat, first guess at the structure, which DFT may not use (8 atoms): 9 s on 4 vCPUs (AMD EPYC).", "The learned potential PET-OMat, screening and relaxations of candidate slabs, 3 runs (at most 112 atoms): from 19 s (1 face) to 80 s (13 faces) on 16 vCPUs, summing to 2.2 min.", "r²SCAN relaxation in a fixed cell, 4 runs (cell with vacuum, 4 steps): from 75 s (24 atoms, 72 k-points) to 6.6 min (48 atoms, 45 k-points) on 16 vCPUs, summing to 15 min.", "r²SCAN single point, 8 runs: from 14 s (8 atoms, 2,145 k-points) to 2.2 min (24 atoms, 169 k-points, cell with vacuum) on 16 vCPUs (AMD EPYC), summing to 7.2 min.", "Together these used 6.4 vCPU-hours.", "These runs were for 4 cuts of its faces together."]}}